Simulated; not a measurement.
{"formula": "Cu8GaAl2", "space_group": "C2/m", "property": "plasma frequency and Fermi velocity", "method": {"name": "r²SCAN", "program": "The DFT code and BoltzTraP2 26.3.1", "known_error": "In our tests on 28 metals, its plasma frequencies missed the measured ones by 13% in the median and were mostly too high, most of all in the magnets Fe and FeSn, at 1.7 and 2.6 times the measured."}, "notes": ["BoltzTraP2 interpolated the bands from 3493 irreducible k-points. The sums over the Fermi surface are at 300 K, without spin–orbit coupling. The plasma frequency is Drude's, unscreened. All electrons are taken to have one mean free path λ, which isn't calculated. Correlations that make electrons heavier are left out."], "values": {"plasma_frequency_eV": 7.45, "rms_fermi_velocity_1e5_m_per_s": 9.93, "resistivity_times_mean_free_path_1e-16_ohm_m2": 9.18, "lowest_plasma_frequency_eV": 7.14, "highest_plasma_frequency_eV": 7.87, "resistivity_times_mean_free_path_along_best_axis_1e-16_ohm_m2": 8.56, "resistivity_times_mean_free_path_along_worst_axis_1e-16_ohm_m2": 9.65}, "structure": {"cell": {"a": 12.978, "b": 3.711, "c": 5.833, "beta": 107.25}, "sites": [["Cu", "4i", 0.0919, 0, 0.4518], ["Cu", "4i", 0.1794, 0, 0.9095], ["Cu", "4i", 0.3596, 0, 0.8137], ["Cu", "4i", 0.4583, 0, 0.2746], ["Ga", "2a", 0, 0, 0], ["Al", "4i", 0.2789, 0, 0.3523]], "relaxed_in": "r²SCAN", "starting_structure": "a calculated one from the Alexandria database"}, "ground_state": {"method": "r²SCAN", "program": "dft", "energy_above_hull_meV_per_atom": 25, "magnetic_order": "none"}, "notes_on_the_results": {"notes": ["The plasma frequency is 7.87 eV at 31° from [101], 7.32 along b and 7.14 at 12° from [10−1], with a root mean square of 7.45. On their own k-mesh, these sums have 0.26 states per eV and atom at the Fermi level.", "The resistivity times λ is 8.56 × 10⁻¹⁶ Ω m² at 26° from the normal to the ab plane, 9.40 along b and 9.65 at 5° from [10−1], with a harmonic mean of 9.18."]}, "run_times": {"this_property": ["r²SCAN single point with band energies, 11 runs (11 atoms, 384 k-points): from 16 s (bands at 168 k-points) to 29 s (bands at 873 k-points) on 16 vCPUs (AMD EPYC), summing to 4.0 min.", "BoltzTraP2, band interpolation and Boltzmann transport, 3 runs (11 atoms, 6 bands): from 12 s (429 irreducible k-points) to 17 s (1,217 irreducible k-points) on 4 vCPUs (AMD EPYC), summing to 43 s.", "BoltzTraP2, band interpolation and Boltzmann transport (11 atoms, 6 bands, 3,493 irreducible k-points): 32 s on 32 vCPUs (Intel Xeon).", "Together these used 83 vCPU-minutes."]}}